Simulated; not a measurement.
{"material": "P4/mmm TiAl(101) on Pm-3m CoGa(110)", "family": "joints between two conductors", "design": {"substrate": "CoGa", "film": "TiAl", "fit": 1}, "method": "One abrupt interface between two stoichiometric slabs in vacuum, at 0 K, with the film strained to the substrate. Indices are on the axes of each space group's standard setting. Each crystal was relaxed beforehand in r²SCAN+rVV10 in VASP. The learned potential PET-MAD ranked its faces and endings, and with D3 chose the arrangement, and but for magnetic metals and some other magnets set the film's thinning and inner displacements and each slab's far face, which DFT holds as they are. r²SCAN+rVV10 in our DFT code (PAW, 480 eV, dipole correction) relaxed up to 6 Å on each side of the interface, and the same atoms of each slab alone, for up to three pairs of endings. The values are those of the pair with the highest work of separation less the cost of its two cuts, which is the potential's less what the bare slabs gain in DFT.", "check_against_measurements": {"summary": "The works were compared with published values for 30 pairs. The 6 pairs of solid elements, whose values rest on estimated surface energies, were 0.27 J/m² off (root mean square), but the 24 of a metal on a carbide, nitride or boride, mostly measured as liquid drops and then raised by 28% (the median by which the solid metals' calculated surface energies exceed their liquids' measured surface tensions), were 1.3 J/m² too high on average, and their differences hardly beat predicting none (1.15 against 1.26 J/m²). The work functions of 41 faces, nearly all of elements, were 0.31 eV off, and 0.11 eV too low on average. Works between other compounds, and the distance, are unchecked. About a fifth of the library was added after this comparison: most of its magnets, ordered alloys and semimetals, every crystal of over 24 atoms, and those with Pr, Nd or a noble gas.", "properties": {"work of separation": {"bar": "missed, with an error in a change of 1.18 J/m², against a bar of 0.45 and 1.44 for predicting no change", "least_change_taken_as_resolved": "1.45 J/m²"}, "contact potential": {"bar": "missed, with an error in a change of 0.41 eV, against a bar of 0.30 and 0.82 for predicting no change", "least_change_taken_as_resolved": "0.45 eV"}}}, "warnings": ["CoGa is taken to have no magnetic order, and so has no spin here, whether or not r²SCAN would give it a moment.", "Nothing tests how far the two crystals would react in time, or whether this interface could be grown. Other faces, endings or oxygen contents can give very different values."], "substrate": {"formula": "CoGa", "space_group": "Pm-3m", "lattice_lengths_A": [2.836, 2.836, 2.836], "face": "(110)", "cells_in_the_ending": 1, "outer_planes_before_relaxing": "CoGa, CoGa at 2.0 Å", "on_the_relaxed_bare_face": "each element's outermost atom lies at a depth of 0.0 Å for Ga and 0.3 Å for Co", "bare_work_function_eV": 5.0}, "film": {"formula": "TiAl", "space_group": "P4/mmm", "lattice_lengths_A": [2.806, 2.806, 4.061], "face": "(101)", "cells_in_the_ending": 1, "outer_planes_before_relaxing": "TiAl, TiAl at 2.3 Å", "on_the_relaxed_bare_face": "each element's outermost atom lies at a depth of 0.0 Å for Al and 0.1 Å for Ti", "note": "The lattice lengths are the unstrained crystal's, and the bare levels the strained film's.", "bare_work_function_eV": 4.4}, "fit": "5 cells of TiAl(101) on 6 of CoGa(110), with [10-1] along [1-11], in 68.2 Å² and 122 atoms; the film is strained by −0.5% and −1.0% in the plane and +0.5% along its normal", "values": {"work_of_separation_J_per_m2": 3.52, "shortest_distance_across_A": 2.37, "contact_potential_eV": -0.6}, "standard_errors": {}, "definitions": {"work_of_separation_J_per_m2": "The energy to part the interface into two relaxed slabs, with the film still strained.", "shortest_distance_across_A": "The shortest distance between an atom of the substrate and one of the film.", "contact_potential_eV": "The film's work function less the substrate's, on the bare faces that join."}, "search": ["the learned potential PET-MAD, with D3's dispersion, relaxed 32 placings, and has a work of separation of 3.71 J/m² for this one", "CoGa ends, before relaxing and in one cell of its face, in CoGa, CoGa at 2.0 Å", "TiAl ends, before relaxing and in one cell of its face, in TiAl, TiAl at 2.3 Å", "TiAl's (101) is (111) on the fcc-like axes that are often used for it"], "other_endings": [], "bonding": "shortest distance across 2.37 Å (Al–Co, the film's atom first); contacts within 1.17 times their covalent radii and 0.7 Å of both atoms' shortest: Al–Co 10.3 per nm² at 2.37–2.82 Å, Ti–Co 8.8 per nm² at 2.39–2.94 Å, Ti–Ga 10.3 per nm² at 2.50–2.85 Å, Al–Ga 5.9 per nm² at 2.52–2.60 Å", "structure": {"cell_A": [[2.836, 4.01, 0.0], [-11.343, 8.021, 0.0], [0.0, 0.0, 35.84]], "symbols": "Co Ga Co Ga Co Ga Co Ga Co Ga Co Ga Co Ga Co Ga Co Ga Co Ga Co Ga Co Ga Co Ga Co Ga Co Ga Co Ga Co Ga Co Ga Co Ga Co Ga Co Ga Co Ga Co Ga Co Ga Co Ga Co Ga Co Ga Co Ga Co Ga Co Ga Co Ga Co Ga Co Ga Co Ga Co Ga Co Ga Ti Al Ti Al Ti Al Ti Al Ti Al Ti Al Ti Al Ti Al Ti Al Ti Al Ti Al Ti Al Ti Al Ti Al Ti Al Ti Al Ti Al Ti Al Ti Al Ti Al Ti Al Ti Al Ti Al Ti Al Ti Al", "substrate_atoms": 72, "positions_from_the_learned_potential_A": [[-8.51, 10.03, 7.34], [-7.09, 8.02, 7.05], [-8.51, 8.02, 9.26], [-7.09, 10.02, 9.22], [-8.51, 10.03, 11.24], [-7.09, 8.02, 11.22], [-8.51, 8.02, 13.24], [-7.09, 10.03, 13.22], [-8.51, 10.03, 15.2], [-7.08, 8.0, 15.27], [-8.52, 8.0, 17.24], [-7.1, 10.01, 17.19], [-5.67, 6.02, 7.34], [-4.26, 4.01, 7.05], [-2.84, 8.02, 9.26], [-4.25, 6.01, 9.22], [-5.67, 6.02, 11.24], [-4.25, 4.01, 11.22], [-2.85, 8.02, 13.22], [-4.27, 6.02, 13.2], [-5.67, 6.0, 15.22], [-4.23, 4.02, 15.21], [-5.53, 4.0, 17.31], [-4.19, 6.05, 17.21], [-5.67, 10.03, 7.34], [-4.26, 8.02, 7.05], [-5.67, 8.02, 9.26], [-7.09, 6.01, 9.22], [-5.67, 10.03, 11.24], [-4.25, 8.02, 11.22], [-5.68, 8.02, 13.24], [-7.09, 6.02, 13.23], [-5.67, 10.01, 15.21], [-4.24, 8.02, 15.27], [-5.65, 7.93, 17.32], [-7.12, 5.93, 17.24], [-2.84, 6.02, 7.34], [-1.42, 4.01, 7.05], [-2.84, 4.01, 9.26], [-1.42, 6.01, 9.22], [-2.84, 6.02, 11.24], [-1.42, 4.01, 11.22], [-2.83, 4.01, 13.2], [-1.41, 6.02, 13.19], [-2.85, 6.02, 15.12], [-1.44, 4.0, 15.21], [-2.84, 4.01, 17.32], [-1.41, 6.02, 16.99], [-0.0, 2.01, 7.34], [-9.93, 8.02, 7.05], [-8.51, 12.03, 9.26], [-9.93, 10.02, 9.22], [0.0, 2.0, 11.24], [-9.93, 8.02, 11.22], [-8.5, 12.03, 13.24], [-9.93, 10.02, 13.23], [-0.0, 2.02, 15.22], [-9.94, 8.03, 15.27], [0.0, 0.1, 17.33], [1.46, 2.09, 17.22], [-0.0, 6.02, 7.34], [1.42, 4.01, 7.05], [-0.0, 4.01, 9.26], [-1.42, 2.0, 9.22], [0.0, 6.02, 11.24], [1.42, 4.01, 11.22], [0.01, 4.01, 13.22], [-1.39, 2.01, 13.2], [-2.81, 2.0, 15.12], [1.41, 4.02, 15.27], [-0.13, 4.03, 17.31], [-1.47, 1.97, 17.23], [-2.27, 4.85, 28.66], [-4.81, 3.66, 28.79], [-1.35, 6.15, 26.37], [-3.91, 4.95, 26.4], [-3.27, 3.44, 24.08], [-2.99, 6.24, 24.08], [-2.36, 4.72, 21.78], [-4.91, 3.52, 21.76], [-1.44, 6.01, 19.48], [-4.0, 4.76, 19.44], [-4.54, 6.46, 28.66], [-7.08, 5.26, 28.79], [-3.62, 7.75, 26.37], [-6.18, 6.55, 26.4], [-5.54, 5.04, 24.08], [-5.26, 7.85, 24.08], [-4.62, 6.33, 21.75], [-7.17, 5.15, 21.78], [-3.72, 7.71, 19.46], [-6.19, 6.54, 19.51], [-6.81, 8.06, 28.66], [-9.35, 6.87, 28.79], [-5.89, 9.36, 26.37], [-8.44, 8.16, 26.4], [-7.81, 6.64, 24.08], [-7.53, 9.45, 24.08], [-6.89, 7.95, 21.79], [-9.45, 6.74, 21.78], [-5.92, 9.31, 19.47], [-8.52, 8.05, 19.61], [-9.07, 9.66, 28.66], [-0.28, 0.45, 28.79], [-8.16, 10.96, 26.37], [0.63, 1.74, 26.4], [-10.08, 8.25, 24.08], [1.55, 3.03, 24.08], [-9.18, 9.54, 21.8], [-0.39, 0.3, 21.79], [-8.28, 10.8, 19.47], [0.48, 1.53, 19.51], [0.0, 3.25, 28.66], [-2.54, 2.06, 28.79], [0.92, 4.55, 26.37], [-1.64, 3.34, 26.4], [-1.01, 1.83, 24.08], [-0.72, 4.64, 24.08], [-0.11, 3.1, 21.77], [-2.65, 1.91, 21.76], [0.85, 4.36, 19.48], [-1.72, 3.25, 19.46]], "relaxed_positions_A": [[-8.51, 10.03, 7.34], [-7.09, 8.02, 7.05], [-8.51, 8.02, 9.26], [-7.09, 10.02, 9.22], [-8.51, 10.03, 11.24], [-7.09, 8.02, 11.22], [-8.51, 8.02, 13.25], [-7.09, 10.03, 13.23], [-8.51, 10.03, 15.23], [-7.07, 8.01, 15.29], [-8.51, 8.02, 17.26], [-7.1, 10.03, 17.22], [-5.67, 6.02, 7.34], [-4.26, 4.01, 7.05], [-2.84, 8.02, 9.26], [-4.25, 6.01, 9.22], [-5.67, 6.02, 11.24], [-4.25, 4.01, 11.22], [-2.85, 8.02, 13.23], [-4.27, 6.02, 13.21], [-5.66, 6.0, 15.24], [-4.22, 4.02, 15.23], [-5.54, 4.0, 17.34], [-4.2, 6.06, 17.25], [-5.67, 10.03, 7.34], [-4.26, 8.02, 7.05], [-5.67, 8.02, 9.26], [-7.09, 6.01, 9.22], [-5.67, 10.03, 11.24], [-4.25, 8.02, 11.22], [-5.68, 8.03, 13.25], [-7.09, 6.02, 13.24], [-5.67, 10.02, 15.23], [-4.24, 8.02, 15.29], [-5.65, 7.96, 17.35], [-7.11, 5.95, 17.27], [-2.84, 6.02, 7.34], [-1.42, 4.01, 7.05], [-2.84, 4.01, 9.26], [-1.42, 6.01, 9.22], [-2.84, 6.02, 11.24], [-1.42, 4.01, 11.22], [-2.83, 4.01, 13.21], [-1.42, 6.02, 13.2], [-2.85, 6.03, 15.15], [-1.44, 4.01, 15.24], [-2.84, 4.03, 17.37], [-1.41, 6.02, 17.03], [-0.0, 2.01, 7.34], [-9.93, 8.02, 7.05], [-8.51, 12.03, 9.26], [-9.93, 10.02, 9.22], [0.0, 2.0, 11.24], [-9.93, 8.02, 11.22], [-8.5, 12.03, 13.25], [-9.93, 10.02, 13.24], [-0.01, 2.02, 15.24], [-9.94, 8.04, 15.29], [-0.0, 0.08, 17.36], [1.44, 2.08, 17.26], [-0.0, 6.02, 7.34], [1.42, 4.01, 7.05], [-0.0, 4.01, 9.26], [-1.42, 2.0, 9.22], [0.0, 6.02, 11.24], [1.42, 4.01, 11.22], [0.01, 4.01, 13.23], [-1.4, 2.01, 13.21], [-2.81, 2.0, 15.15], [1.41, 4.02, 15.29], [-0.11, 4.03, 17.32], [-1.47, 1.98, 17.27], [-2.28, 4.85, 28.72], [-4.82, 3.65, 28.85], [-1.36, 6.14, 26.43], [-3.92, 4.94, 26.45], [-3.28, 3.43, 24.13], [-3.0, 6.24, 24.13], [-2.37, 4.71, 21.83], [-4.92, 3.51, 21.81], [-1.47, 6.01, 19.52], [-4.0, 4.76, 19.5], [-4.55, 6.45, 28.72], [-7.09, 5.26, 28.85], [-3.63, 7.75, 26.43], [-6.18, 6.54, 26.45], [-5.55, 5.03, 24.13], [-5.27, 7.84, 24.13], [-4.63, 6.31, 21.79], [-7.18, 5.14, 21.83], [-3.72, 7.72, 19.49], [-6.21, 6.53, 19.56], [-6.81, 8.05, 28.72], [-9.36, 6.86, 28.85], [-5.9, 9.35, 26.43], [-8.45, 8.15, 26.45], [-7.82, 6.64, 24.13], [-7.54, 9.44, 24.13], [-6.9, 7.94, 21.83], [-9.46, 6.72, 21.82], [-5.93, 9.27, 19.49], [-8.54, 8.03, 19.63], [-9.08, 9.66, 28.72], [-0.28, 0.45, 28.85], [-8.17, 10.96, 26.43], [0.62, 1.73, 26.45], [-10.09, 8.24, 24.13], [1.54, 3.03, 24.13], [-9.2, 9.52, 21.83], [-0.4, 0.29, 21.83], [-8.3, 10.8, 19.49], [0.47, 1.54, 19.56], [-0.01, 3.24, 28.72], [-2.55, 2.05, 28.85], [0.91, 4.54, 26.43], [-1.65, 3.34, 26.45], [-1.01, 1.82, 24.13], [-0.73, 4.63, 24.13], [-0.12, 3.1, 21.82], [-2.66, 1.91, 21.79], [0.83, 4.36, 19.5], [-1.72, 3.25, 19.5]], "largest_force_eV_per_A": 0.015}, "run_times": ["structure search with the learned potential PET-MAD and D3 (122 atoms): 132 s on 16 vCPUs (AMD EPYC).", "r²SCAN+rVV10 relaxation of a slab in our DFT code, 3 runs (50 to 122 atoms): 45 to 484 s each on 16 vCPUs (Intel Xeon).", "r²SCAN+rVV10 single point of a slab in our DFT code, 3 runs (50 to 122 atoms): 32 to 379 s each on 16 vCPUs (Intel Xeon)."]}